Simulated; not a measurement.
{"formula": "MnPd14Te", "space_group": "Amm2", "property": "Bader charges", "method": {"name": "r²SCAN, with Bader's analysis of the density", "program": "our DFT code", "known_error": "In our tests on over 100 crystals, our DFT code's and VASP's mean charges of an element differed by 0.01 e in the median, and by about 0.3 e at most, in perchlorates, where our DFT code's match a calculation with all the electrons."}, "notes": ["Sites are numbered by element in the order of the structure's list, and are given only where an element's atoms differ by 0.05 e or more.", "A Bader charge is not an oxidation state: in a salt it's usually smaller, and in an alloy it also counts how the atoms share the space.", "Our own script averages the atoms' charges, and gives any maximum of the density on a bond between two like atoms of a non-metal or metalloid to those atoms.", "Electrons between the atoms, as in an electride, count as an atom's unless the density has a maximum there.", "The values leave out spin–orbit coupling.", "The remaining notes are on the crystal's structure and ground state.", "r²SCAN can give a metal moments that are too large, or that the real one lacks, and can choose the wrong order."], "structure": {"cell": {"a": 9.055, "b": 5.734, "c": 9.456}, "sites": [["Mn", "2a", 0, 0, 0], ["Pd", "2b", 0.5, 0, 0.1392], ["Pd", "2b", 0.5, 0, 0.642], ["Pd", "4c", 0.2503, 0, 0.8226], ["Pd", "4c", 0.2559, 0, 0.3185], ["Pd", "4d", 0, 0.2477, 0.2567], ["Pd", "4e", 0.5, 0.25, 0.3917], ["Pd", "8f", 0.2449, 0.2491, 0.0701], ["Te", "2a", 0, 0, 0.5044]], "relaxed_in": "r²SCAN", "starting_structure": "a calculated one from the Alexandria database"}, "values": {"mean_charges_e": {"Mn": 0.97, "Pd": -0.09, "Te": 0.32}, "charges_of_unlike_sites_e": {"Pd1": -0.04, "Pd2": -0.03, "Pd3": -0.1, "Pd4": -0.04, "Pd5": -0.2, "Pd6": -0.02, "Pd7": -0.12}, "mean_basin_volumes_Å3": {"Mn": 10.7, "Pd": 15.5, "Te": 18.0}}, "ground_state": {"method": "r²SCAN", "program": "our DFT code", "energy_above_hull_meV_per_atom": 55, "magnetic_order": "ferrimagnetic"}, "run_times": {"this_property": ["Our DFT code, r²SCAN single point with Bader charges (32 atoms, 480 k-points, spin-polarised): 23 min on 16 vCPUs (Intel Xeon)."]}}